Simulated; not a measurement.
{"series": "Rh(Me-amd)(CO)2* → Rh(CH3NC(CH3)NCH2)(CO)2* + H* (Me-amd is N,N'-dimethylacetamidinate, C4H9N2), on the clean faces of conductors", "what_changes": "the face", "about": "These values are gathered from the members' own records, and the series may have further members that aren't given here. A pair of members is compared in the methods that have both. The methods disagree on it if two put it in opposite orders, each by more than any stated margin, and it's otherwise too close to tell if one is within that margin. Signs are counted likewise. A percentage is null where the mean size is within the margin. Agreement between methods doesn't show that they're right.", "quantities": [{"quantity": "the reaction's energy, in eV", "methods_and_checks": ["Plane-wave PAW DFT. rev-vdW-DF2 made the structures and vibrations, from starts that learned potentials proposed, and r²SCAN+rVV10, optB88-vdW and RPBE are single points on those structures. optB88-vdW is close kin to rev-vdW-DF2, so their agreement shows little, and RPBE has no dispersion, so it binds large fragments too weakly. A star marks what is adsorbed. Each fragment is alone in its cell on a clean face, where a film that grows is crowded and rough. Energies are electronic, with no zero-point energy unless they say so. Against 9 binding energies of H, O and small molecules on Ru, Rh and Ir, derived from measurements, the mean absolute error was 0.33 eV (29% of the mean size) in rev-vdW-DF2, 0.49 (43%) in r²SCAN+rVV10, 0.33 (29%) in optB88-vdW and 0.29 (25%) in RPBE. In rev-vdW-DF2, all of them were too strong. RPBE's error is mostly that of NH₃ and two alkanes, which it binds too weakly or not at all. In rev-vdW-DF2, 7 differences between them of over 0.2 eV (0.61 on average) were 25% off, and 100% had the right sign. So rev-vdW-DF2 missed our pass mark (0.2 eV and 25%, with differences under 50% off and 85% right in sign). Trends between faces are barely tested. No measured case had a halogen, a precursor or a large ligand, or was on Mo or a compound. In all 26 whole reactions that were checked against tabulated enthalpies (of metal halides, carbonyls and RuO₄), all four methods put the way from the gaseous precursor to the film too far uphill, by a mean 1.6 to 1.9 eV a molecule (47% to 57% of the mean size). Their spread doesn't show this error, and how it's shared among the steps is unknown."], "members": [{"member": "Rh(111)", "note": "Rh(Me-amd)(CO)2* has a ligand that touches its Rh only by another atom than the usual C, which is 2.60 Å away. Rh(CH3NC(CH3)NCH2)(CO)2* has a ligand that touches its Rh only by another atom than the usual C, which is 2.82 Å away.", "r²SCAN+rVV10": -0.37, "optB88-vdW": -0.17, "RPBE": 0.11}, {"member": "RhAl(110)", "rev-vdW-DF2": -0.17, "r²SCAN+rVV10": -0.25, "optB88-vdW": -0.05, "RPBE": 0.0}]}, {"quantity": "the barrier, as the rise from the reactants to the highest of them, the top and the products, in eV", "methods_and_checks": ["Plane-wave PAW DFT. rev-vdW-DF2 made the structures and vibrations, from starts that learned potentials proposed, and r²SCAN+rVV10, optB88-vdW and RPBE are single points on those structures. optB88-vdW is close kin to rev-vdW-DF2, so their agreement shows little, and RPBE has no dispersion, so it binds large fragments too weakly. A star marks what is adsorbed. Each fragment is alone in its cell on a clean face, where a film that grows is crowded and rough. Energies are electronic, with no zero-point energy unless they say so. Against 15 barriers of small molecules on Ru, Rh, Ir and NiAl, derived from measurements (three are those of functionals that match molecular beams, one of them RPBE), the mean absolute error was 0.41 eV (46% of the mean size) in rev-vdW-DF2, 0.50 (55%) in r²SCAN+rVV10, 0.35 (39%) in optB88-vdW and 0.16 (18%) in RPBE. On average rev-vdW-DF2 put the 7 from the gas 0.56 eV (77%) too low, the 5 splittings on the surface 0.29 eV (31%) too low and the 3 recombinations 0.28 eV (22%) too high. In rev-vdW-DF2, 29 differences between them of over 0.2 eV (0.87 on average) were 58% off, and 86% had the right sign. So rev-vdW-DF2 missed our pass mark (0.2 eV and 25%, with differences under 50% off and 85% right in sign). RPBE met it. Trends between faces are barely tested. No measured case had a halogen, a precursor or a large ligand, or was on Mo or a silicide. In all 26 whole reactions that were checked against tabulated enthalpies (of metal halides, carbonyls and RuO₄), all four methods put the way from the gaseous precursor to the film too far uphill, by a mean 1.6 to 1.9 eV a molecule (47% to 57% of the mean size). Their spread doesn't show this error, and how it's shared among the steps is unknown."], "members": [{"member": "Rh(111)", "note": "Rh(Me-amd)(CO)2* has a ligand that touches its Rh only by another atom than the usual C, which is 2.60 Å away. Rh(CH3NC(CH3)NCH2)(CO)2* has a ligand that touches its Rh only by another atom than the usual C, which is 2.82 Å away.", "rev-vdW-DF2": 0.7, "r²SCAN+rVV10": 0.82, "optB88-vdW": 0.71, "RPBE": 0.42}, {"member": "RhAl(110)", "r²SCAN+rVV10": 0.92, "optB88-vdW": 0.97, "RPBE": 0.77}]}]}